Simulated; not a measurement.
{"formula": "Fe3Ta2S8", "space_group": "Pbam", "property": "relaxed structure and formation energy", "method": {"name": "r²SCAN", "program": "dft", "known_error": "On magnetic metals in our tests, it missed measured formation enthalpies by 0.08 eV per atom and volumes by 2% on average. Its competing phases and elements may have used any of our builds. Put on one zero, their energies agreed within 0.13 meV per atom in nine of ten, but about one magnetic run in fifty ended in another state."}, "notes": ["The values with spin–orbit coupling rest on a further run, with no atom moved and the spins started along c. All the others leave it out.", "The hull is built from a list of measured and predicted phases of these elements, in the same method. Most of those were relaxed by a learned potential and then loosely by DFT, which in a few left the potential's cell as it was.", "In our tests the cohesive energies of 22 transition metals missed by 0.4 eV per atom on average, and a compound carries its elements' errors in proportion.", "The states at the Fermi level are averaged over about 0.1 eV.", "A label such as Fe1 counts that element's sites, in the structure's order.", "The formation energy is relative to ferromagnetic bcc Fe, bcc Ta and orthorhombic S₈.", "Our list of phases has no other structure of this formula, so none was compared.", "Without a U, r²SCAN can turn an insulating sulfide or selenide with moments into a metal, as r²SCAN did GaV₄S₈ in our tests, though most such metals had no gap in HSE06 either.", "r²SCAN can give a metal moments that are too large, or that the real one lacks, and can choose the wrong order."], "structure": {"cell": {"a": 10.515, "b": 14.547, "c": 3.281}, "sites": [["Fe", "2a", 0, 0, 0], ["Fe", "4g", 0.1422, 0.2718, 0], ["Ta", "4h", 0.1927, 0.8756, 0.5], ["S", "4g", 0.0192, 0.846, 0], ["S", "4g", 0.2137, 1.001, 0], ["S", "4h", 0.0744, 0.3684, 0.5], ["S", "4h", 0.2328, 0.711, 0.5]], "relaxed_in": "r²SCAN", "before_relaxation": {"source": "a guess, made by putting other elements into another crystal's structure, and relaxing or resizing it with learned potentials", "space_group": "Pbam", "cell": {"a": 10.611, "b": 14.673, "c": 3.284}, "sites": [["Fe", "2a", 0, 0, 0], ["Fe", "4g", 0.1381, 0.2685, 0], ["Ta", "4h", 0.1917, 0.8764, 0.5], ["S", "4g", 0.0212, 0.8469, 0], ["S", "4g", 0.2123, 0.9999, 0], ["S", "4h", 0.0771, 0.3681, 0.5], ["S", "4h", 0.2328, 0.7128, 0.5]]}}, "values": {"formation_energy_eV_per_atom": -0.8, "energy_above_hull_meV_per_atom": 56, "cohesive_energy_eV_per_atom": 4.92, "band_gap_eV": 0.0, "states_at_fermi_level_per_eV_per_atom": 0.15, "unenhanced_sommerfeld_coefficient_mJ_per_K2_per_mol_of_atoms": 0.35, "density_g_per_cm3": 5.2, "volume_Å3_per_atom": 19.3, "magnetic_order": "ferromagnetic", "kind_of_order_is_decided_in_this_method": true, "net_moment_μB_per_formula_unit": 6.0, "formation_energy_with_spin_orbit_eV_per_atom": -0.798, "band_gap_with_spin_orbit_eV": 0.0, "states_at_fermi_level_with_spin_orbit_per_eV_per_atom": 0.15, "dimensions_of_bonding": 3, "is_polar": false, "nearest_neighbours_Å": {"Fe–S": 2.25, "Ta–S": 2.43}, "neighbours": {"Fe1": "4 S at 2.25 Å and 4 Ta at 3.17 Å [FeS₄ square, angles 85 to 95°]", "Fe2": "5 S (2 at 2.27, 2 at 2.28 and 1 at 2.41 Å) and 2 Ta at 2.83 Å [FeS₅ square pyramid]", "Ta": "6 S at 2.43 to 2.49 Å, 4 Fe (2 at 2.83 and 2 at 3.17 Å) and 2 Ta at 3.28 Å [TaS₆ trigonal prism]", "S1": "2 Fe at 2.25 and 2.41 Å and 2 Ta at 2.49 Å", "S2": "1 Fe at 2.25 Å and 2 Ta at 2.46 Å", "S3 and S4": "2 Fe at 2.27 to 2.28 Å and 1 Ta at 2.43 to 2.45 Å"}, "shortest_distances_of_other_pairs_Å": {"Fe–Fe": 3.28}, "lowest_mixture_of_other_formulas": [{"formula": "FeTa4S8", "space_group": "P6_3/mmc", "share_of_atoms": 0.5, "formation_energy_eV_per_atom": -1.175, "structure_is_from": "the Materials Project"}, {"formula": "FeS2", "space_group": "Pnnm", "share_of_atoms": 0.269, "formation_energy_eV_per_atom": -0.518, "structure_is_from": "the Materials Project"}, {"formula": "Fe4S5", "space_group": "P4/n", "share_of_atoms": 0.231, "formation_energy_eV_per_atom": -0.563, "structure_is_from": "Alexandria"}], "energy_above_that_mixture_meV_per_atom": 56}, "notes_on_the_results": {"notes": ["DFT reaches this structure both by itself and after a learned potential has taken the relaxation's first steps. No distortion of lower symmetry was looked for, except any that an order of spins or orbitals brings, so the crystal may be unstable against one.", "Through its 4 S, Fe1 shares edges with 4 Ta, and corners with 2 Fe (Fe–S–Fe 130°). Through its 5 S, Fe2 shares edges with 2 Fe and 2 Ta, and corners with 1 Fe (Fe–S–Fe 130°) and 2 Ta. Through its 6 S, Ta shares edges with 4 Fe and 2 Ta, and corners with 2 Fe.", "The FeS₂ in the mixture lies 11 meV per atom below its usual form, which is in space group Pa-3 (COD 7700358).", "The relaxed crystal is itself among the listed phases, one built by analogy with a form of Ta₂Ni₃S₈."]}, "run_times": {"relaxation_and_ground_state": ["The learned potential PET-OMat, first guess at the structure, which DFT may not use (26 atoms): 12 s on 4 vCPUs (AMD EPYC).", "r²SCAN single point, 2 runs (26 atoms, spin-polarised): 30 s (20 k-points) and 33 s (24 k-points) on 4 vCPUs (AMD EPYC).", "r²SCAN single point, 14 runs: from 10 s (26 atoms, 96 k-points, light settings) to 90 s (104 atoms, 24 k-points, spin-polarised, light settings) on 16 vCPUs (AMD EPYC), summing to 10 min.", "r²SCAN relaxation, 5 runs (spin-polarised): from 32 s (26 atoms, 32 k-points, 6 steps) to 1.8 min (104 atoms, 12 k-points, 5 steps) on 16 vCPUs (AMD EPYC), summing to 5.5 min.", "r²SCAN single point, 6 runs (spin-polarised, light settings): from 54 s to 8.8 min (both of those: 26 atoms, 84 k-points) on 16 vCPUs (AMD EPYC), summing to 16 min.", "r²SCAN single point with band energies, 3 runs (26 atoms, 192 k-points, spin-polarised): from 49 s (bands at 30 k-points) to 95 s (bands at 126 k-points) on 16 vCPUs (AMD EPYC), summing to 3.3 min.", "r²SCAN single point with density of states (26 atoms, 40 k-points, 320-point k-mesh for the density of states, spin-polarised): 76 s on 16 vCPUs (AMD EPYC).", "r²SCAN+SOC single point with density of states (26 atoms, 40 k-points, 320-point k-mesh for the density of states): 2.1 min on 16 vCPUs (AMD EPYC).", "Together these used 10 vCPU-hours."]}}